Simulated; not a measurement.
{"formula": "HAsTeO5", "space_group": "P2_1/c", "property": "electric field gradients and quadrupole couplings", "method": {"name": "r²SCAN+rVV10", "program": "dft", "known_error": "In our tests on 74 crystals, 83 quadrupole couplings of various elements lay typically 10% from the measured ones, and within 25% four times in five, though small ones can be far off."}, "notes": ["The gradients are for atoms at rest. Vzz is the tensor's principal value of largest size. A coupling is the size of eQVzz/h, for the isotope's tabulated quadrupole moment Q (Stone, IAEA, INDC(NDS)-0833, 2021). A site's number counts its element's sites in the structure's order.", "Spin–orbit coupling is left out, which can move the gradients at and beside Te. In our tests it moved some heavy elements' by next to nothing, and Bi's in Bi₂Se₃ by over half.", "Our tests had no ²H. Where water or a CH₃, NH₃ or NH₄ group turns, a measured coupling is an average, and can be far smaller.", "The remaining notes are on the crystal's structure and ground state.", "The gap in r²SCAN+rVV10 is typically 20 to 30% too narrow, by our tests."], "caution": "Some of these results are doubtful; see the notes after them.", "structure": {"cell": {"a": 6.237, "b": 4.695, "c": 13.865, "beta": 93.67}, "sites": [["H", "4e", 0.2519, 0.1035, 0.4442], ["As", "4e", 0.1462, 0.6644, 0.3863], ["Te", "4e", 0.3574, 0.6498, 0.6763], ["O", "4e", 0.1065, 0.0723, 0.0937], ["O", "4e", 0.1364, 0.6719, 0.7751], ["O", "4e", 0.2349, 0.5937, 0.9716], ["O", "4e", 0.3155, 0.1123, 0.8964], ["O", "4e", 0.4327, 0.229, 0.2116]], "relaxed_in": "r²SCAN+rVV10", "starting_structure": "a calculated one from the Materials Project"}, "values": {"sites": {"H": {"Vzz_1e21_V_per_m2": 2.51, "asymmetry": 0.12, "isotope": "2H", "quadrupole_coupling_size_MHz": 0.174, "highest_NQR_line_MHz": 0.135}, "As": {"Vzz_1e21_V_per_m2": 7.22, "asymmetry": 0.38, "Vzz_axis": "at 74° to its shortest bond (to O)", "isotope": "75As", "quadrupole_coupling_size_MHz": 54.3, "highest_NQR_line_MHz": 27.8}, "Te": {"Vzz_1e21_V_per_m2": -47.1, "asymmetry": 0.07}, "O1": {"Vzz_1e21_V_per_m2": 14.8, "asymmetry": 0.34, "isotope": "17O", "quadrupole_coupling_size_MHz": 9.14, "highest_NQR_line_MHz": 2.68}, "O2": {"Vzz_1e21_V_per_m2": 14.4, "asymmetry": 0.47, "isotope": "17O", "quadrupole_coupling_size_MHz": 8.93, "highest_NQR_line_MHz": 2.58}, "O3": {"Vzz_1e21_V_per_m2": 13.1, "asymmetry": 0.93, "isotope": "17O", "quadrupole_coupling_size_MHz": 8.14, "highest_NQR_line_MHz": 2.18}, "O4": {"Vzz_1e21_V_per_m2": 13.8, "asymmetry": 0.44, "isotope": "17O", "quadrupole_coupling_size_MHz": 8.51, "highest_NQR_line_MHz": 2.47}, "O5": {"Vzz_1e21_V_per_m2": 12.8, "asymmetry": 0.67, "isotope": "17O", "quadrupole_coupling_size_MHz": 7.94, "highest_NQR_line_MHz": 2.22}}}, "ground_state": {"method": "r²SCAN+rVV10", "program": "dft", "energy_above_hull_meV_per_atom": 0, "magnetic_order": "none"}, "notes_on_the_results": {"notes": ["By Löwdin's projections, As's p orbital along the axis of Vzz holds 0.64 electrons, and the two across it 0.66 each on average. These counts move charge from anions to cations, so they compare only between sites with like neighbours, and to about 0.03 electron. In our tests an imbalance of under 0.2 electron followed the gradient poorly.", "Where the asymmetry is near 1, Vzz's sign and axis say little.", "The remaining notes are on the crystal's structure and ground state.", "Learned potentials relaxed some other structures of this formula and put them higher, and DFT didn't calculate them, so one may still be lower."]}, "run_times": {"this_property": ["r²SCAN+rVV10 single point with electric field gradients (32 atoms, 100 k-points): 17 s on 16 vCPUs (AMD EPYC).", "r²SCAN+rVV10 single point (32 atoms, 100 k-points): 26 s on 16 vCPUs (AMD EPYC).", "Together these used 11 vCPU-minutes."]}}